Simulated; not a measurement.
{"formula": "Cd4Te3S", "space_group": "Pmm2", "property": "surface energy and band edges", "of": {"face": "(0 1 0)", "terminations": ["CdS, with CdTe at 2.11 Å beneath it as cut", "CdTe, with CdTe at 2.40 Å and CdTe at 4.80 Å beneath it as cut"]}, "method": {"name": "r²SCAN+rVV10 on a slab, with HSE06 for the band edges that are marked so", "program": "dft", "known_error": "In our tests on ten faces, ionisation energies were on average 0.4 eV off in HSE06 and 0.8 in r²SCAN, and up to 1.1 and 1.7 too low (MgO), and seven faces' affinities 0.3 and 0.4 eV off on average, and up to 0.9 and 1.2; the surface energy is untested."}, "notes": ["The cut breaks 3.5 Cd–S (2.56 Å) and 3.5 Cd–Te (2.82 Å) bonds per nm², for the two new faces together.", "The slab's two sides differ, so its energy and stress are their means, and any pair of numbers is in the order of the terminations.", "The slab is bare and stoichiometric. A learned potential (PET-OMat) chose its cut and starting positions, from which r²SCAN+rVV10 relaxed it, with its middle held. A reconstruction may have been missed.", "The remaining notes are on the crystal's structure and ground state.", "Without spin–orbit coupling, a narrow gap in r²SCAN+rVV10 of a compound of Sb, Te, Hg or Tl can be too wide as well as too narrow.", "With spin–orbit coupling a gap in r²SCAN+rVV10 is usually too narrow, so it needn't be nearer the real one than the gap without."], "caution": "The crystal's structure or ground state is in some doubt; see the notes after the results.", "values": {"mean_surface_energy_J_per_m2": 0.43, "ionisation_energy_eV": [5.46, 5.47], "electron_affinity_eV": [4.53, 4.55], "ionisation_energy_hse06_eV": [5.67, 5.7], "electron_affinity_hse06_eV": [4.32, 4.35], "mean_tensile_surface_stress_averaged_over_directions_N_per_m": 0.1, "outer_atoms_move_out_from_slab_middle_A": [{"Cd": -0.46, "S": 0.03}, {"Te": 0.29, "Cd": -0.7}]}, "structure": {"cell": {"a": 4.493, "b": 9.017, "c": 6.305}, "sites": [["Cd", "1a", 0, 0, 0], ["Cd", "1b", 0, 0.5, 0.0561], ["Cd", "2h", 0.5, 0.2697, 0.4989], ["Te", "1c", 0.5, 0, 0.2673], ["Te", "2g", 0, 0.2628, 0.7653], ["S", "1d", 0.5, 0.5, 0.2623]], "relaxed_in": "r²SCAN+rVV10", "starting_structure": "a calculated one, made by putting other elements into a structure from the Materials Project or the Crystallography Open Database and relaxing it with the learned potential PET-OMat", "slab": {"atoms": 24, "thickness_A": 27.1, "surface_cell": {"a": 4.49, "b": 6.31, "gamma": 90.0}}}, "ground_state": {"method": "r²SCAN+rVV10", "program": "dft", "energy_above_hull_meV_per_atom": 21, "magnetic_order": "none"}, "notes_on_the_results": {"notes": ["The values leave out spin–orbit coupling, which takes the crystal's gap from 0.93 to 0.75 eV, and can move both band edges.", "Another cut of this face gives 0.38 J/m², as the mean of its two sides.", "The remaining notes are on the crystal's structure and ground state.", "Another structure of this formula, one from Alexandria in space group Pmn2_1, lies 7 meV per atom below the crystal."]}, "run_times": {"this_property": ["The learned potential PET-OMat, first guess at the structure, which DFT may not use (8 atoms): 8 s on 4 vCPUs (AMD EPYC).", "The learned potential PET-OMat, screening and relaxations of candidate slabs, 3 runs (at most 128 atoms): from 38 s (1 face) to 3.2 min (13 faces) on 16 vCPUs, summing to 5.0 min.", "r²SCAN+rVV10 single point, 10 runs (cell with vacuum): from 19 s (16 atoms, 35 k-points) to 74 s (48 atoms, 16 k-points) on 16 vCPUs, summing to 7.1 min.", "r²SCAN+rVV10 single point, 9 runs: from 14 s (8 atoms, 160 k-points) to 2.8 min (32 atoms, 16 k-points, cell with vacuum) on 4 vCPUs, summing to 9.1 min.", "r²SCAN+rVV10 relaxation in a fixed cell, 6 runs (cell with vacuum): from 23 s (16 atoms, 20 k-points, 4 steps) to 71 s (40 atoms, 12 k-points, 5 steps) on 16 vCPUs (AMD EPYC), summing to 4.3 min.", "r²SCAN+rVV10 relaxation in a fixed cell, 2 runs (cell with vacuum, 5 steps): 5 s (24 atoms, 12 k-points) and 5 s (32 atoms, 9 k-points) on one H100 GPU.", "r²SCAN+rVV10 single point with band energies, 4 runs (cell with vacuum): from 61 s (24 atoms, 35 k-points, bands at 26 k-points) to 1.9 min (48 atoms, 16 k-points, bands at 14 k-points) on 16 vCPUs (AMD EPYC), summing to 5.5 min.", "r²SCAN+rVV10 single point with band energies, 2 runs (8 atoms, bands at 1 k-point): 13 s (72 k-points) and 14 s (108 k-points) on 4 vCPUs (AMD EPYC).", "HSE06 single point (8 atoms, 72 k-points): 15 s on 16 vCPUs (AMD EPYC).", "HSE06 single point, 4 runs (cell with vacuum): from 4.5 min (16 atoms, 12 k-points) to 41 min (32 atoms, 4 k-points) on 16 vCPUs (AMD EPYC), summing to 57 min.", "Together these used 22 vCPU-hours and 10 s of an H100.", "These runs were for 4 cuts of its faces together."]}}